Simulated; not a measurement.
{"formula": "AgInS2", "space_group": "R-3m", "property": "band gap", "method": {"name": "HSE06, without phonons or spin–orbit coupling, but for the values that name the coupling", "program": "dft", "known_error": "In our tests on 80 compounds of Cu or Ag, HSE06 missed the measured gap by 0.35 eV on average, and was usually too narrow."}, "notes": ["Coordinates of k are in the reciprocal axes of the conventional cell.", "The remaining notes are on the crystal's structure and ground state.", "The measured crystal that matches it was made under high pressure, and may be only metastable at normal pressure.", "A real form can lie above another if it is made at high pressure or temperature. DFT can also misrank two forms, as r²SCAN puts rutile above anatase, and hcp Co above bcc."], "structure": {"cell": {"a": 3.787, "c": 19.266}, "sites": [["Ag", "3a", 0, 0, 0], ["In", "3b", 0, 0, 0.5], ["S", "6c", 0, 0, 0.2442]], "relaxed_in": "r²SCAN", "starting_structure": "a calculated one from the Materials Project"}, "values": {"band_gap_eV": 0.91, "gap_type": "direct", "valence_top_at": "zone-boundary point k = (0, 0.5, 1)", "conduction_bottom_at": "zone-boundary point k = (0, 0.5, 1)", "least_direct_gap_eV": 0.91, "band_gap_with_spin_orbit_eV": 0.91}, "measured": ["Measured on AgInS2 (phase not stated): band gap 1.9 eV (300 K, thermal gap).", "Measured on AgInS2 (chalcopyrite, I-42d): band gap 1.9 eV.", "Measured on AgInS2 (chalcopyrite, I-42d): band gap 1.9 eV (298 K, low-temperature form).", "Measured on AgInS2 (tetragonal chalcopyrite, I-42d): band gap 1.87 eV.", "Measured on AgInS2 (tetragonal chalcopyrite-type): band gap 1.87 eV.", "Measured on AgInS2 (chalcopyrite, I-42d): band gap 1.87 eV (300 K)."], "ground_state": {"method": "r²SCAN", "program": "dft", "energy_above_hull_meV_per_atom": 44, "band_gap_eV": 0.4, "magnetic_order": "none"}, "notes_on_the_results": {"notes": ["Spin–orbit coupling doesn't change the gap in r²SCAN on this structure, and so is taken not to change HSE06's.", "The remaining notes are on the crystal's structure and ground state.", "The crystal lies 44 meV per atom above another structure of this formula, a measured one (COD 1509402) in space group I-42d."]}, "run_times": {"this_property": ["HSE06 single point with band energies (4 atoms, 196 k-points, bands at 2 k-points): 24 s on 16 vCPUs (AMD EPYC).", "HSE06 single point (4 atoms, 196 k-points): 13 s on 16 vCPUs (AMD EPYC).", "r²SCAN+SOC single point with band energies (4 atoms, 196 k-points, with a search for the band edges): 30 s on 16 vCPUs (AMD EPYC).", "Together these used 18 vCPU-minutes.", "Of these, the runs added for a study of the band edges with spin–orbit coupling used 8.0 vCPU-minutes."]}}